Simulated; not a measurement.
{"formula": "MgMnF4", "space_group": "C2/c", "property": "effective masses", "method": {"name": "r²SCAN+U without spin–orbit coupling or phonons, as the bare bands' conductivity masses, averaged over each edge's carriers at 300 K", "program": "The DFT code and BoltzTraP2 26.3.1"}, "notes": ["A carrier's mass is the harmonic mean over directions.", "The distance to the next band is the least at one k-point, among the states within 0.1 eV of the edge.", "The moments are held in their order, which a real crystal may have lost at 300 K. Another order, even of nearly the same energy, can halve or double a heavy mass.", "Values are capped at 50 mₑ. A heavier mass is only rough, and the interpolation's noise can make it far too light.", "These masses can depend strongly on the U, and with the same U two codes differed by a quarter in one of our tests. Real carriers in such a crystal may hop as small polarons, which are left out.", "The remaining notes are on the crystal's structure and ground state.", "In our tests on five chlorides and bromides, the gap in r²SCAN with a U was up to 1.5 eV too narrow. We have tested no fluoride, whose gap may be several eV too narrow.", "r²SCAN+U can choose the wrong magnetic order, or give one to a crystal that really has none."], "caution": "Some of these results are doubtful; see the notes after them.", "structure": {"cell": {"a": 6.903, "b": 10.793, "c": 4.961, "beta": 132.11}, "sites": [["Mg", "4e", 0, 0.0874, 0.25], ["Mn", "4e", 0, 0.6497, 0.25], ["F", "8f", 0.1708, 0.206, 0.1705], ["F", "8f", 0.2359, 0.039, 0.7742]], "relaxed_in": "r²SCAN+U (U = 1.7 eV on Mn)", "starting_structure": "a calculated one from the Alexandria database"}, "values": {"electron_mass_mₑ": 0.56, "electron_masses_by_direction_mₑ": {"at 2° from the normal to the bc plane": 0.53, "at 2° from c": 0.56, "along b": 0.6}, "electron_density_of_states_mass_mₑ": 0.56, "effective_density_of_conduction_states_at_300_K_per_cm3": 1e+19, "distance_to_the_next_conduction_band_of_its_spin_eV": 1.03, "hole_mass_mₑ": 15, "hole_masses_by_direction_mₑ": {"at 17° from the normal to the bc plane": 5.4, "at 17° from c": "over 50", "along b": "over 50"}, "hole_density_of_states_mass_mₑ": 15, "effective_density_of_valence_states_at_300_K_per_cm3": 1.4e+21, "distance_to_the_next_valence_band_of_its_spin_eV": 0.03}, "ground_state": {"method": "r²SCAN+U", "program": "dft", "energy_above_hull_meV_per_atom": 38, "magnetic_order": "antiferromagnetic", "kind_of_order_is_decided_in_this_method": false}, "notes_on_the_results": {"notes": ["Holes: 5.41 mₑ at 17° from the normal to the bc plane, 56 at 17° from c and 2500 along b, with a harmonic mean of 14.8. Their density-of-states mass, with all bands and valleys, is 14.8 mₑ. At the edge's own wavevector, the next band of its spin lies 0.36 eV lower. Among the states within 0.1 eV of the edge, that vertical distance falls to about 0.03 eV.", "The magnetic cell is twice as large as the crystal's primitive cell. That folds the bands, so the next band can be the same one, brought from another wavevector.", "The remaining notes are on the crystal's structure and ground state.", "Another structure of this formula, one from Alexandria in space group P2_1/c, lies 31 meV per atom below the crystal.", "The magnetic order is undecided, since the lowest states are too close to rank with confidence.", "The gap depends on the order: in r²SCAN+U and on the same k-points, another state, with a net moment of 5.0 μB per formula unit, has a gap that is 0.34 eV narrower."], "on_the_method": {"known_error": "We have no test on magnets or on bands as narrow as its holes', whose masses depend strongly on the functional and the U, and whose real carriers often hop as small polarons."}}, "run_times": {"this_property": ["r²SCAN+U single point with band energies, 5 runs (24 atoms, 144 k-points, spin-polarised): from 26 s (bands at 72 k-points) to 59 s (bands at 320 k-points) on 16 vCPUs (AMD EPYC), summing to 3.7 min.", "BoltzTraP2, band interpolation and Boltzmann transport (24 atoms, 10 bands, 592 irreducible k-points): 7 s on 4 vCPUs (AMD EPYC).", "Together these used 59 vCPU-minutes."]}}